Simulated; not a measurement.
{"formula": "Ta3SCl7", "space_group": "Cm", "property": "band gap", "method": {"name": "HSE06, without phonons or spin–orbit coupling, but for the values that name the coupling", "program": "dft", "known_error": "We have no test on such crystals, and in our tests on other compounds of early transition metals HSE06 was usually wider than the measured gap, mostly an edge of absorption, by 0.4 to 1.0 eV."}, "notes": ["The change that spin–orbit coupling makes to the gap is from HSE06 made self-consistent with it.", "Coordinates of k are in the reciprocal axes of the conventional cell."], "structure": {"cell": {"a": 11.743, "b": 6.776, "c": 8.354, "beta": 133.58}, "sites": [["Ta", "2a", 0, 0, 0], ["Ta", "4b", 0.2081, 0.2068, 0.0022], ["S", "2a", -0.0026, 0, 0.7117], ["Cl", "2a", 0.4347, 0, 0.264], ["Cl", "2a", 0.531, 0, 0.7839], ["Cl", "2a", 0.9135, 0, 0.2205], ["Cl", "4b", 0.1805, 0.2516, 0.26], ["Cl", "4b", 0.2816, 0.2482, 0.7828]], "relaxed_in": "r²SCAN+rVV10", "starting_structure": "a calculated one from the Alexandria database"}, "values": {"band_gap_eV": 1.73, "gap_type": "direct", "valence_top_at": "zone-boundary point k = (1, 0, −0.5)", "conduction_bottom_at": "zone-boundary point k = (1, 0, −0.5)", "least_direct_gap_eV": 1.73, "band_gap_with_spin_orbit_eV": 1.72, "gap_type_with_spin_orbit": "indirect, but nearly direct", "least_direct_gap_with_spin_orbit_eV": 1.74}, "ground_state": {"method": "r²SCAN+rVV10", "program": "dft", "energy_above_hull_meV_per_atom": 0, "band_gap_eV": 1.1, "band_gap_with_spin_orbit_eV": 1.09, "magnetic_order": "none"}, "notes_on_the_results": {"notes": ["The valence bands are as high at a point near k = (0.3, 0.62, −0.25), to within 0.01 eV."]}, "run_times": {"this_property": ["HSE06 single point with band energies, 2 runs (11 atoms, bands at 2 k-points): 8 s (16 k-points) and 22 s (4×4×4 k-mesh) on 16 vCPUs (Intel Xeon).", "HSE06+SOC single point with band energies (11 atoms, 16 k-points, bands at 2 k-points): 2.8 min on 16 vCPUs (Intel Xeon).", "Together these used 53 vCPU-minutes."]}}